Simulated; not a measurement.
{"series": "A film of a wurtzite-type crystal (0001), 8 cation planes thick, at the polar bulk's lattice, between Nb-ended NbN(111) electrodes", "what_changes": "the film", "about": "These values are gathered from the members' own records, and the series may have further members that aren't given here. A pair of members is compared in the methods that have both. The methods disagree on it if two put it in opposite orders, each by more than any stated margin, and it's otherwise too close to tell if one is within that margin. Signs are counted likewise. A percentage is null where the mean size is within the margin. Agreement between methods doesn't show that they're right.", "quantities": [{"quantity": "the electron barrier with the polarisation pointing away from the electrode, where HSE06 was also run in the whole stack, in eV", "methods_and_checks": ["Each is a shorted, periodic stack at 0 K, relaxed in r²SCAN+rVV10 in VASP from one domain, with interfaces that the learned potential PET-MAD proposed. The other methods are single points on that structure. The electrodes are strained onto the film, by amounts and in cells that can differ between members. An alloy is one ordered arrangement. A stack with an electrode of pure Fe, Co or Ni has collinear spin, and any other has no spin, even if it's magnetic. A barrier is the distance from the Fermi level to the film's band edge, extrapolated to its outermost cations along the straight line of the electrostatic potential at its middle's atoms, whose slope is the field. In a polar (001) fluorite that line is fitted with a tail from each face, which falls to 31% a plane, so its field is the one that the middle would have without the faces' distortions. The values with HSE06's edges are r²SCAN+rVV10's, moved by HSE06's shift of the edge in the film's bulk, so for one bulk their changes are r²SCAN+rVV10's own. These ideal interfaces miss our marks against measured ones, which are rough, oxidised and full of defects. Our 52 barriers with HSE06's edges are a mean of 0.6 eV (28%) off, counting three that we couldn't calculate as wholly wrong, and their changes between electrodes 0.47 eV (94%), with 71% of signs right. In GaN the Fermi level always came out too near the valence band, by up to 1.2 eV. In our own tests, HSE06 in the whole stack differed from its edges alone by a mean of 0.15 eV, and by up to 0.7 (25%). An electrode twice as thick moved two stacks' barriers by up to 0.07 eV (3%), and Quantum ESPRESSO matched VASP's PBEsol barriers to a mean of 0.01 eV (under 1%). Faces of nearly the same energy can have very different barriers, and the search can miss a lower one. Between HfO₂, Hf₀.₅Zr₀.₅O₂ and ZrO₂ on one electrode, beyond the usual shift between those films, 30% of the barriers differed by over 0.25 eV (14% of their mean), and the worst by 2.5 eV, which can reverse the change on switching. So such a difference may come from the face that was found, and not from the film or electrode."], "members": [{"member": "AlN", "note": "Its cell has 8 Å², with an electrode strained by up to 0%. It has doubts on a distorted electrode.", "HSE06's edges on r²SCAN+rVV10's line-up": 2.87, "HSE06 in the whole stack": 3.0}, {"member": "Al₀.₆₇Sc₀.₃₃N", "note": "Its cell has 28 Å², with an electrode strained by up to 5%. It has doubts on a band edge that may pin a lower method.", "HSE06's edges on r²SCAN+rVV10's line-up": 1.31, "HSE06 in the whole stack": 1.45}, {"member": "GaN", "note": "Its cell has 9 Å², with an electrode strained by up to 2%. The film is reconstructed at the face that the polarisation points towards, which can move a barrier by several tenths of an eV. It has doubts on the k-mesh and carriers that may spill into the film in r²SCAN+rVV10. ", "HSE06's edges on r²SCAN+rVV10's line-up": 1.02, "HSE06 in the whole stack": 1.0}], "agreement": {"margin": 0.05, "HSE06 in the whole stack against HSE06's edges on r²SCAN+rVV10's line-up": {"on_each_member's_sign": {"agree": 3, "disagree": 0}, "on_each_pair's_order": {"agree": 3, "disagree": 0}, "mean_difference": 0.0833, "mean_absolute_difference_as_percent_of_the_mean_size": 5.6, "mean_absolute_difference_in_changes_between_members_as_percent_of_their_mean_size": 8.6}}}, {"quantity": "the electron barrier with the polarisation pointing towards the electrode, where HSE06 was also run in the whole stack, in eV", "methods_and_checks": ["Each is a shorted, periodic stack at 0 K, relaxed in r²SCAN+rVV10 in VASP from one domain, with interfaces that the learned potential PET-MAD proposed. The other methods are single points on that structure. The electrodes are strained onto the film, by amounts and in cells that can differ between members. An alloy is one ordered arrangement. A stack with an electrode of pure Fe, Co or Ni has collinear spin, and any other has no spin, even if it's magnetic. A barrier is the distance from the Fermi level to the film's band edge, extrapolated to its outermost cations along the straight line of the electrostatic potential at its middle's atoms, whose slope is the field. In a polar (001) fluorite that line is fitted with a tail from each face, which falls to 31% a plane, so its field is the one that the middle would have without the faces' distortions. The values with HSE06's edges are r²SCAN+rVV10's, moved by HSE06's shift of the edge in the film's bulk, so for one bulk their changes are r²SCAN+rVV10's own. These ideal interfaces miss our marks against measured ones, which are rough, oxidised and full of defects. Our 52 barriers with HSE06's edges are a mean of 0.6 eV (28%) off, counting three that we couldn't calculate as wholly wrong, and their changes between electrodes 0.47 eV (94%), with 71% of signs right. In GaN the Fermi level always came out too near the valence band, by up to 1.2 eV. In our own tests, HSE06 in the whole stack differed from its edges alone by a mean of 0.15 eV, and by up to 0.7 (25%). An electrode twice as thick moved two stacks' barriers by up to 0.07 eV (3%), and Quantum ESPRESSO matched VASP's PBEsol barriers to a mean of 0.01 eV (under 1%). Faces of nearly the same energy can have very different barriers, and the search can miss a lower one. Between HfO₂, Hf₀.₅Zr₀.₅O₂ and ZrO₂ on one electrode, beyond the usual shift between those films, 30% of the barriers differed by over 0.25 eV (14% of their mean), and the worst by 2.5 eV, which can reverse the change on switching. So such a difference may come from the face that was found, and not from the film or electrode."], "members": [{"member": "AlN", "note": "Its cell has 8 Å², with an electrode strained by up to 0%. It has doubts on a distorted electrode.", "HSE06's edges on r²SCAN+rVV10's line-up": 2.34, "HSE06 in the whole stack": 2.48}, {"member": "Al₀.₆₇Sc₀.₃₃N", "note": "Its cell has 28 Å², with an electrode strained by up to 5%. It has doubts on a band edge that may pin a lower method.", "HSE06's edges on r²SCAN+rVV10's line-up": 0.7, "HSE06 in the whole stack": 0.64}, {"member": "GaN", "note": "Its cell has 9 Å², with an electrode strained by up to 2%. The film is reconstructed at the face that the polarisation points towards, which can move a barrier by several tenths of an eV. It has doubts on the k-mesh and carriers that may spill into the film in r²SCAN+rVV10. ", "HSE06's edges on r²SCAN+rVV10's line-up": 0.56, "HSE06 in the whole stack": 0.62}], "agreement": {"margin": 0.05, "HSE06 in the whole stack against HSE06's edges on r²SCAN+rVV10's line-up": {"on_each_member's_sign": {"agree": 3, "disagree": 0}, "on_each_pair's_order": {"agree": 2, "disagree": 0, "too_close_to_tell": 1}, "mean_difference": 0.0467, "mean_absolute_difference_as_percent_of_the_mean_size": 7.2, "mean_absolute_difference_in_changes_between_members_as_percent_of_their_mean_size": 11.2}}}, {"quantity": "the electron barrier at the top electrode, with the polarisation pointing towards it, with HSE06's band edges, in eV", "methods_and_checks": ["Each is a shorted, periodic stack at 0 K, relaxed in r²SCAN+rVV10 in VASP from one domain, with interfaces that the learned potential PET-MAD proposed. The other methods are single points on that structure. The electrodes are strained onto the film, by amounts and in cells that can differ between members. An alloy is one ordered arrangement. A stack with an electrode of pure Fe, Co or Ni has collinear spin, and any other has no spin, even if it's magnetic. A barrier is the distance from the Fermi level to the film's band edge, extrapolated to its outermost cations along the straight line of the electrostatic potential at its middle's atoms, whose slope is the field. In a polar (001) fluorite that line is fitted with a tail from each face, which falls to 31% a plane, so its field is the one that the middle would have without the faces' distortions. The values with HSE06's edges are r²SCAN+rVV10's, moved by HSE06's shift of the edge in the film's bulk, so for one bulk their changes are r²SCAN+rVV10's own. These ideal interfaces miss our marks against measured ones, which are rough, oxidised and full of defects. Our 52 barriers with HSE06's edges are a mean of 0.6 eV (28%) off, counting three that we couldn't calculate as wholly wrong, and their changes between electrodes 0.47 eV (94%), with 71% of signs right. In GaN the Fermi level always came out too near the valence band, by up to 1.2 eV. In our own tests, HSE06 in the whole stack differed from its edges alone by a mean of 0.15 eV, and by up to 0.7 (25%). An electrode twice as thick moved two stacks' barriers by up to 0.07 eV (3%), and Quantum ESPRESSO matched VASP's PBEsol barriers to a mean of 0.01 eV (under 1%). Faces of nearly the same energy can have very different barriers, and the search can miss a lower one. Between HfO₂, Hf₀.₅Zr₀.₅O₂ and ZrO₂ on one electrode, beyond the usual shift between those films, 30% of the barriers differed by over 0.25 eV (14% of their mean), and the worst by 2.5 eV, which can reverse the change on switching. So such a difference may come from the face that was found, and not from the film or electrode."], "members": [{"member": "AlN", "note": "Its cell has 8 Å², with an electrode strained by up to 0%. It has doubts on a distorted electrode.", "HSE06's edges on r²SCAN+rVV10's line-up": 2.34}, {"member": "Al₀.₆₇Sc₀.₃₃N", "note": "Its cell has 28 Å², with an electrode strained by up to 5%. It has doubts on a band edge that may pin a lower method.", "HSE06's edges on r²SCAN+rVV10's line-up": 0.7}, {"member": "Al₀.₇₅Y₀.₂₅N", "note": "Its cell has 37 Å², with an electrode strained by up to 7%. It has doubts on a distorted electrode.", "HSE06's edges on r²SCAN+rVV10's line-up": 1.28}, {"member": "Al₀.₈₆B₀.₁₄N", "note": "Its cell has 56 Å², with an electrode strained by up to 3%. The film is reconstructed at the face that the polarisation points towards, which can move a barrier by several tenths of an eV. It has doubts on a distorted electrode. ", "HSE06's edges on r²SCAN+rVV10's line-up": 2.58}, {"member": "Al₀.₈₆Sc₀.₁₄N", "note": "Its cell has 61 Å², with an electrode strained by up to 2%.", "HSE06's edges on r²SCAN+rVV10's line-up": 2.43}, {"member": "GaN", "note": "Its cell has 9 Å², with an electrode strained by up to 2%. The film is reconstructed at the face that the polarisation points towards, which can move a barrier by several tenths of an eV. It has doubts on carriers that may spill into the film in r²SCAN+rVV10. ", "HSE06's edges on r²SCAN+rVV10's line-up": 0.56}, {"member": "Ga₀.₆₇Sc₀.₃₃N", "note": "Its cell has 28 Å², with an electrode strained by up to 6%.", "HSE06's edges on r²SCAN+rVV10's line-up": 1.35}, {"member": "ZnO", "note": "Its cell has 9 Å², with an electrode strained by up to 4%. The film is reconstructed at the face that the polarisation points towards, which can move a barrier by several tenths of an eV. It has doubts on the k-mesh. ", "HSE06's edges on r²SCAN+rVV10's line-up": 0.44}, {"member": "Zn₀.₆₇Mg₀.₃₃O", "note": "Its cell has 27 Å², with an electrode strained by up to 4%. The film is reconstructed at the face that the polarisation points towards, which can move a barrier by several tenths of an eV. It has doubts on carriers that may spill into the film in r²SCAN+rVV10. ", "HSE06's edges on r²SCAN+rVV10's line-up": -0.38}]}, {"quantity": "the electron barrier at the top electrode, with the polarisation pointing towards it, in eV", "methods_and_checks": ["Each is a shorted, periodic stack at 0 K, relaxed in r²SCAN+rVV10 in VASP from one domain, with interfaces that the learned potential PET-MAD proposed. The other methods are single points on that structure. The electrodes are strained onto the film, by amounts and in cells that can differ between members. An alloy is one ordered arrangement. A stack with an electrode of pure Fe, Co or Ni has collinear spin, and any other has no spin, even if it's magnetic. A barrier is the distance from the Fermi level to the film's band edge, extrapolated to its outermost cations along the straight line of the electrostatic potential at its middle's atoms, whose slope is the field. In a polar (001) fluorite that line is fitted with a tail from each face, which falls to 31% a plane, so its field is the one that the middle would have without the faces' distortions. These ideal interfaces miss our marks against measured ones, which are rough, oxidised and full of defects. Our 52 barriers with HSE06's edges are a mean of 0.6 eV (28%) off, counting three that we couldn't calculate as wholly wrong, and their changes between electrodes 0.47 eV (94%), with 71% of signs right. In GaN the Fermi level always came out too near the valence band, by up to 1.2 eV. In our own tests, HSE06 in the whole stack differed from its edges alone by a mean of 0.15 eV, and by up to 0.7 (25%). An electrode twice as thick moved two stacks' barriers by up to 0.07 eV (3%), and Quantum ESPRESSO matched VASP's PBEsol barriers to a mean of 0.01 eV (under 1%). Faces of nearly the same energy can have very different barriers, and the search can miss a lower one. Between HfO₂, Hf₀.₅Zr₀.₅O₂ and ZrO₂ on one electrode, beyond the usual shift between those films, 30% of the barriers differed by over 0.25 eV (14% of their mean), and the worst by 2.5 eV, which can reverse the change on switching. So such a difference may come from the face that was found, and not from the film or electrode."]}, {"quantity": "the electron barrier at the top electrode, with the polarisation pointing away from it, with HSE06's band edges, in eV", "methods_and_checks": ["Each is a shorted, periodic stack at 0 K, relaxed in r²SCAN+rVV10 in VASP from one domain, with interfaces that the learned potential PET-MAD proposed. The other methods are single points on that structure. The electrodes are strained onto the film, by amounts and in cells that can differ between members. An alloy is one ordered arrangement. A stack with an electrode of pure Fe, Co or Ni has collinear spin, and any other has no spin, even if it's magnetic. A barrier is the distance from the Fermi level to the film's band edge, extrapolated to its outermost cations along the straight line of the electrostatic potential at its middle's atoms, whose slope is the field. In a polar (001) fluorite that line is fitted with a tail from each face, which falls to 31% a plane, so its field is the one that the middle would have without the faces' distortions. The values with HSE06's edges are r²SCAN+rVV10's, moved by HSE06's shift of the edge in the film's bulk, so for one bulk their changes are r²SCAN+rVV10's own. These ideal interfaces miss our marks against measured ones, which are rough, oxidised and full of defects. Our 52 barriers with HSE06's edges are a mean of 0.6 eV (28%) off, counting three that we couldn't calculate as wholly wrong, and their changes between electrodes 0.47 eV (94%), with 71% of signs right. In GaN the Fermi level always came out too near the valence band, by up to 1.2 eV. In our own tests, HSE06 in the whole stack differed from its edges alone by a mean of 0.15 eV, and by up to 0.7 (25%). An electrode twice as thick moved two stacks' barriers by up to 0.07 eV (3%), and Quantum ESPRESSO matched VASP's PBEsol barriers to a mean of 0.01 eV (under 1%). Faces of nearly the same energy can have very different barriers, and the search can miss a lower one. Between HfO₂, Hf₀.₅Zr₀.₅O₂ and ZrO₂ on one electrode, beyond the usual shift between those films, 30% of the barriers differed by over 0.25 eV (14% of their mean), and the worst by 2.5 eV, which can reverse the change on switching. So such a difference may come from the face that was found, and not from the film or electrode."], "members": [{"member": "AlN", "note": "Its cell has 8 Å², with an electrode strained by up to 0%. It has doubts on a distorted electrode.", "HSE06's edges on r²SCAN+rVV10's line-up": 2.87}, {"member": "Al₀.₆₇Sc₀.₃₃N", "note": "Its cell has 28 Å², with an electrode strained by up to 5%. It has doubts on a band edge that may pin a lower method.", "HSE06's edges on r²SCAN+rVV10's line-up": 1.31}, {"member": "Al₀.₇₅Y₀.₂₅N", "note": "Its cell has 37 Å², with an electrode strained by up to 7%. It has doubts on a distorted electrode.", "HSE06's edges on r²SCAN+rVV10's line-up": 0.98}, {"member": "Al₀.₈₆B₀.₁₄N", "note": "Its cell has 56 Å², with an electrode strained by up to 3%. The film is reconstructed at the face that the polarisation points towards, which can move a barrier by several tenths of an eV. It has doubts on a distorted electrode. ", "HSE06's edges on r²SCAN+rVV10's line-up": 2.14}, {"member": "Al₀.₈₆Sc₀.₁₄N", "note": "Its cell has 61 Å², with an electrode strained by up to 2%.", "HSE06's edges on r²SCAN+rVV10's line-up": 1.4}, {"member": "GaN", "note": "Its cell has 9 Å², with an electrode strained by up to 2%. The film is reconstructed at the face that the polarisation points towards, which can move a barrier by several tenths of an eV. It has doubts on carriers that may spill into the film in r²SCAN+rVV10. ", "HSE06's edges on r²SCAN+rVV10's line-up": 1.02}, {"member": "Ga₀.₆₇Sc₀.₃₃N", "note": "Its cell has 28 Å², with an electrode strained by up to 6%.", "HSE06's edges on r²SCAN+rVV10's line-up": 1.49}, {"member": "ZnO", "note": "Its cell has 9 Å², with an electrode strained by up to 4%. The film is reconstructed at the face that the polarisation points towards, which can move a barrier by several tenths of an eV. It has doubts on the k-mesh. ", "HSE06's edges on r²SCAN+rVV10's line-up": -0.57}, {"member": "Zn₀.₆₇Mg₀.₃₃O", "note": "Its cell has 27 Å², with an electrode strained by up to 4%. The film is reconstructed at the face that the polarisation points towards, which can move a barrier by several tenths of an eV. It has doubts on carriers that may spill into the film in r²SCAN+rVV10. ", "HSE06's edges on r²SCAN+rVV10's line-up": 0.36}]}, {"quantity": "the electron barrier at the top electrode, with the polarisation pointing away from it, in eV", "methods_and_checks": ["Each is a shorted, periodic stack at 0 K, relaxed in r²SCAN+rVV10 in VASP from one domain, with interfaces that the learned potential PET-MAD proposed. The other methods are single points on that structure. The electrodes are strained onto the film, by amounts and in cells that can differ between members. An alloy is one ordered arrangement. A stack with an electrode of pure Fe, Co or Ni has collinear spin, and any other has no spin, even if it's magnetic. A barrier is the distance from the Fermi level to the film's band edge, extrapolated to its outermost cations along the straight line of the electrostatic potential at its middle's atoms, whose slope is the field. In a polar (001) fluorite that line is fitted with a tail from each face, which falls to 31% a plane, so its field is the one that the middle would have without the faces' distortions. These ideal interfaces miss our marks against measured ones, which are rough, oxidised and full of defects. Our 52 barriers with HSE06's edges are a mean of 0.6 eV (28%) off, counting three that we couldn't calculate as wholly wrong, and their changes between electrodes 0.47 eV (94%), with 71% of signs right. In GaN the Fermi level always came out too near the valence band, by up to 1.2 eV. In our own tests, HSE06 in the whole stack differed from its edges alone by a mean of 0.15 eV, and by up to 0.7 (25%). An electrode twice as thick moved two stacks' barriers by up to 0.07 eV (3%), and Quantum ESPRESSO matched VASP's PBEsol barriers to a mean of 0.01 eV (under 1%). Faces of nearly the same energy can have very different barriers, and the search can miss a lower one. Between HfO₂, Hf₀.₅Zr₀.₅O₂ and ZrO₂ on one electrode, beyond the usual shift between those films, 30% of the barriers differed by over 0.25 eV (14% of their mean), and the worst by 2.5 eV, which can reverse the change on switching. So such a difference may come from the face that was found, and not from the film or electrode."], "members": [{"member": "AlN", "note": "Its cell has 8 Å², with an electrode strained by up to 0%. It has doubts on a distorted electrode.", "r²SCAN+rVV10": 2.78, "PBEsol": 2.33, "LDA": 2.43, "RPBE": 2.39, "TASK": 3.52}, {"member": "Al₀.₆₇Sc₀.₃₃N", "note": "Its cell has 28 Å², with an electrode strained by up to 5%. It has doubts on a band edge that may pin a lower method.", "r²SCAN+rVV10": 0.97, "PBEsol": 0.78, "RPBE": 0.85, "TASK": 1.27}, {"member": "Al₀.₇₅Y₀.₂₅N", "note": "Its cell has 37 Å², with an electrode strained by up to 7%. It has doubts on a distorted electrode.", "r²SCAN+rVV10": 0.89, "PBEsol": 0.64, "LDA": 0.7, "RPBE": 0.7, "TASK": 1.53}, {"member": "Al₀.₈₆B₀.₁₄N", "note": "Its cell has 56 Å², with an electrode strained by up to 3%. The film is reconstructed at the face that the polarisation points towards, which can move a barrier by several tenths of an eV. It has doubts on a distorted electrode. ", "r²SCAN+rVV10": 2.02, "PBEsol": 1.68, "LDA": 1.76, "RPBE": 1.72, "TASK": 2.66}, {"member": "Al₀.₈₆Sc₀.₁₄N", "note": "Its cell has 61 Å², with an electrode strained by up to 2%.", "r²SCAN+rVV10": 1.07, "PBEsol": 0.9, "LDA": 0.85, "RPBE": 0.97, "TASK": 1.32}, {"member": "GaN", "note": "Its cell has 9 Å², with an electrode strained by up to 2%. The film is reconstructed at the face that the polarisation points towards, which can move a barrier by several tenths of an eV. It has doubts on carriers that may spill into the film in r²SCAN+rVV10. ", "r²SCAN+rVV10": 0.65, "PBEsol": 0.48, "LDA": 0.52, "RPBE": 0.51}, {"member": "Ga₀.₆₇Sc₀.₃₃N", "note": "Its cell has 28 Å², with an electrode strained by up to 6%.", "r²SCAN+rVV10": 1.16, "PBEsol": 1.0, "LDA": 1.06, "RPBE": 1.08}, {"member": "ZnO", "note": "Its cell has 9 Å², with an electrode strained by up to 4%. The film is reconstructed at the face that the polarisation points towards, which can move a barrier by several tenths of an eV. It has doubts on the k-mesh. ", "r²SCAN+rVV10": -1.01, "PBEsol": -1.04, "LDA": -1.02, "RPBE": -1.0}, {"member": "Zn₀.₆₇Mg₀.₃₃O", "note": "Its cell has 27 Å², with an electrode strained by up to 4%. The film is reconstructed at the face that the polarisation points towards, which can move a barrier by several tenths of an eV. It has doubts on carriers that may spill into the film in r²SCAN+rVV10. ", "r²SCAN+rVV10": -0.03, "PBEsol": -0.22, "LDA": -0.21, "RPBE": -0.12}]}, {"quantity": "the upward polarisation in the film's middle, as a share of the bulk's at the same strain, after relaxing from the upward state", "methods_and_checks": ["Each is a shorted, periodic stack at 0 K, relaxed in r²SCAN+rVV10 in VASP from one domain, with interfaces that the learned potential PET-MAD proposed. The other methods are single points on that structure. The electrodes are strained onto the film, by amounts and in cells that can differ between members. An alloy is one ordered arrangement. A stack with an electrode of pure Fe, Co or Ni has collinear spin, and any other has no spin, even if it's magnetic. The barriers' changes on switching also miss our mark. Eight are a mean of 0.7 eV (130%) from measured ones, which is worse than guessing no change. SrRuO₃'s screening length on BaTiO₃ is 2.1 and 3.4 times two measured ones. An electrode twice as thick moved two stacks' changes by 0.05 eV (14 and 10%). Faces of nearly the same energy can have very different barriers, and the search can miss a lower one. Between HfO₂, Hf₀.₅Zr₀.₅O₂ and ZrO₂ on one electrode, beyond the usual shift between those films, 30% of the barriers differed by over 0.25 eV (14% of their mean), and the worst by 2.5 eV, which can reverse the change on switching. So such a difference may come from the face that was found, and not from the film or electrode."], "members": [{"member": "AlN", "note": "Its cell has 8 Å², with an electrode strained by up to 0%. It has doubts on a distorted electrode.", "r²SCAN+rVV10": 0.99}, {"member": "Al₀.₆₇Sc₀.₃₃N", "note": "Its cell has 28 Å², with an electrode strained by up to 5%. It has doubts on a band edge that may pin a lower method."}, {"member": "Al₀.₇₅Y₀.₂₅N", "note": "Its cell has 37 Å², with an electrode strained by up to 7%. It has doubts on a distorted electrode.", "r²SCAN+rVV10": 1.0}, {"member": "Al₀.₈₆B₀.₁₄N", "note": "Its cell has 56 Å², with an electrode strained by up to 3%. The film is reconstructed at the face that the polarisation points towards, which can move a barrier by several tenths of an eV. It has doubts on a distorted electrode. ", "r²SCAN+rVV10": 1.01}, {"member": "Al₀.₈₆Sc₀.₁₄N", "note": "Its cell has 61 Å², with an electrode strained by up to 2%.", "r²SCAN+rVV10": 1.03}, {"member": "GaN", "note": "Its cell has 9 Å², with an electrode strained by up to 2%. The film is reconstructed at the face that the polarisation points towards, which can move a barrier by several tenths of an eV. It has doubts on carriers that may spill into the film in r²SCAN+rVV10. ", "r²SCAN+rVV10": 0.99}, {"member": "Ga₀.₆₇Sc₀.₃₃N", "note": "Its cell has 28 Å², with an electrode strained by up to 6%.", "r²SCAN+rVV10": 1.0}, {"member": "ZnO", "note": "Its cell has 9 Å², with an electrode strained by up to 4%. The film is reconstructed at the face that the polarisation points towards, which can move a barrier by several tenths of an eV. It has doubts on the k-mesh. ", "r²SCAN+rVV10": 1.03}, {"member": "Zn₀.₆₇Mg₀.₃₃O", "note": "Its cell has 27 Å², with an electrode strained by up to 4%. The film is reconstructed at the face that the polarisation points towards, which can move a barrier by several tenths of an eV. It has doubts on carriers that may spill into the film in r²SCAN+rVV10. "}]}, {"quantity": "the top electrode's electron barrier with the polarisation pointing away from it, less that with it pointing towards it, in eV", "methods_and_checks": ["Each is a shorted, periodic stack at 0 K, relaxed in r²SCAN+rVV10 in VASP from one domain, with interfaces that the learned potential PET-MAD proposed. The other methods are single points on that structure. The electrodes are strained onto the film, by amounts and in cells that can differ between members. An alloy is one ordered arrangement. A stack with an electrode of pure Fe, Co or Ni has collinear spin, and any other has no spin, even if it's magnetic. A barrier is the distance from the Fermi level to the film's band edge, extrapolated to its outermost cations along the straight line of the electrostatic potential at its middle's atoms, whose slope is the field. In a polar (001) fluorite that line is fitted with a tail from each face, which falls to 31% a plane, so its field is the one that the middle would have without the faces' distortions. A cubic electrode on a perovskite starts from one registry in both polarities, and otherwise each polarity has its own lowest interfaces. A change in their bonding can outweigh the imperfect screening, and reverse the sign. The barriers' changes on switching also miss our mark. Eight are a mean of 0.7 eV (130%) from measured ones, which is worse than guessing no change. SrRuO₃'s screening length on BaTiO₃ is 2.1 and 3.4 times two measured ones. An electrode twice as thick moved two stacks' changes by 0.05 eV (14 and 10%). Faces of nearly the same energy can have very different barriers, and the search can miss a lower one. Between HfO₂, Hf₀.₅Zr₀.₅O₂ and ZrO₂ on one electrode, beyond the usual shift between those films, 30% of the barriers differed by over 0.25 eV (14% of their mean), and the worst by 2.5 eV, which can reverse the change on switching. So such a difference may come from the face that was found, and not from the film or electrode."], "members": [{"member": "AlN", "note": "Its cell has 8 Å², with an electrode strained by up to 0%. It has doubts on a distorted electrode.", "r²SCAN+rVV10": 0.53, "PBEsol": 0.49, "LDA": 0.49, "RPBE": 0.47, "TASK": 0.53}, {"member": "Al₀.₆₇Sc₀.₃₃N", "note": "Its cell has 28 Å², with an electrode strained by up to 5%. It has doubts on a band edge that may pin a lower method.", "r²SCAN+rVV10": 0.62, "PBEsol": 0.59, "LDA": 0.58, "RPBE": 0.59, "TASK": 0.65}, {"member": "Al₀.₇₅Y₀.₂₅N", "note": "Its cell has 37 Å², with an electrode strained by up to 7%. It has doubts on a distorted electrode.", "r²SCAN+rVV10": -0.3, "PBEsol": -0.27, "LDA": -0.27, "RPBE": -0.29, "TASK": -0.31}, {"member": "Al₀.₈₆B₀.₁₄N", "note": "Its cell has 56 Å², with an electrode strained by up to 3%. The film is reconstructed at the face that the polarisation points towards, which can move a barrier by several tenths of an eV. It has doubts on a distorted electrode. ", "r²SCAN+rVV10": -0.44, "PBEsol": -0.39, "LDA": -0.39, "RPBE": -0.41, "TASK": -0.47}, {"member": "Al₀.₈₆Sc₀.₁₄N", "note": "Its cell has 61 Å², with an electrode strained by up to 2%.", "r²SCAN+rVV10": -1.04, "PBEsol": -0.9, "LDA": -0.89, "RPBE": -0.94, "TASK": -1.15}, {"member": "GaN", "note": "Its cell has 9 Å², with an electrode strained by up to 2%. The film is reconstructed at the face that the polarisation points towards, which can move a barrier by several tenths of an eV. It has doubts on carriers that may spill into the film in r²SCAN+rVV10. ", "r²SCAN+rVV10": 0.46, "PBEsol": 0.54, "LDA": 0.55, "RPBE": 0.5}, {"member": "Ga₀.₆₇Sc₀.₃₃N", "note": "Its cell has 28 Å², with an electrode strained by up to 6%."}, {"member": "ZnO", "note": "Its cell has 9 Å², with an electrode strained by up to 4%. The film is reconstructed at the face that the polarisation points towards, which can move a barrier by several tenths of an eV. It has doubts on the k-mesh. ", "r²SCAN+rVV10": -1.0, "PBEsol": -0.7, "LDA": -0.72, "RPBE": -0.82}, {"member": "Zn₀.₆₇Mg₀.₃₃O", "note": "Its cell has 27 Å², with an electrode strained by up to 4%. The film is reconstructed at the face that the polarisation points towards, which can move a barrier by several tenths of an eV. It has doubts on carriers that may spill into the film in r²SCAN+rVV10. ", "PBEsol": 0.65, "LDA": 0.65, "RPBE": 0.67}]}, {"quantity": "the top electrode's effective screening length, in Å", "methods_and_checks": ["Each is a shorted, periodic stack at 0 K, relaxed in r²SCAN+rVV10 in VASP from one domain, with interfaces that the learned potential PET-MAD proposed. The other methods are single points on that structure. The electrodes are strained onto the film, by amounts and in cells that can differ between members. An alloy is one ordered arrangement. A stack with an electrode of pure Fe, Co or Ni has collinear spin, and any other has no spin, even if it's magnetic. A barrier is the distance from the Fermi level to the film's band edge, extrapolated to its outermost cations along the straight line of the electrostatic potential at its middle's atoms, whose slope is the field. In a polar (001) fluorite that line is fitted with a tail from each face, which falls to 31% a plane, so its field is the one that the middle would have without the faces' distortions. The effective screening length is ε₀ times the barrier's change on switching, over the displacement field's. A cubic electrode on a perovskite starts from one registry in both polarities, and otherwise each polarity has its own lowest interfaces. A change in their bonding can outweigh the imperfect screening, and reverse the sign. The barriers' changes on switching also miss our mark. Eight are a mean of 0.7 eV (130%) from measured ones, which is worse than guessing no change. SrRuO₃'s screening length on BaTiO₃ is 2.1 and 3.4 times two measured ones. An electrode twice as thick moved two stacks' changes by 0.05 eV (14 and 10%). Faces of nearly the same energy can have very different barriers, and the search can miss a lower one. Between HfO₂, Hf₀.₅Zr₀.₅O₂ and ZrO₂ on one electrode, beyond the usual shift between those films, 30% of the barriers differed by over 0.25 eV (14% of their mean), and the worst by 2.5 eV, which can reverse the change on switching. So such a difference may come from the face that was found, and not from the film or electrode."], "members": [{"member": "AlN", "note": "Its cell has 8 Å², with an electrode strained by up to 0%. It has doubts on a distorted electrode.", "r²SCAN+rVV10": 0.018}, {"member": "Al₀.₆₇Sc₀.₃₃N", "note": "Its cell has 28 Å², with an electrode strained by up to 5%. It has doubts on a band edge that may pin a lower method.", "r²SCAN+rVV10": 0.027}, {"member": "Al₀.₇₅Y₀.₂₅N", "note": "Its cell has 37 Å², with an electrode strained by up to 7%. It has doubts on a distorted electrode.", "r²SCAN+rVV10": -0.012}, {"member": "Al₀.₈₆B₀.₁₄N", "note": "Its cell has 56 Å², with an electrode strained by up to 3%. The film is reconstructed at the face that the polarisation points towards, which can move a barrier by several tenths of an eV. It has doubts on a distorted electrode. ", "r²SCAN+rVV10": -0.014}, {"member": "Al₀.₈₆Sc₀.₁₄N", "note": "Its cell has 61 Å², with an electrode strained by up to 2%.", "r²SCAN+rVV10": -0.035}, {"member": "GaN", "note": "Its cell has 9 Å², with an electrode strained by up to 2%. The film is reconstructed at the face that the polarisation points towards, which can move a barrier by several tenths of an eV. It has doubts on carriers that may spill into the film in r²SCAN+rVV10. ", "r²SCAN+rVV10": 0.016}, {"member": "Ga₀.₆₇Sc₀.₃₃N", "note": "Its cell has 28 Å², with an electrode strained by up to 6%."}, {"member": "ZnO", "note": "Its cell has 9 Å², with an electrode strained by up to 4%. The film is reconstructed at the face that the polarisation points towards, which can move a barrier by several tenths of an eV. It has doubts on the k-mesh. ", "r²SCAN+rVV10": -0.049}, {"member": "Zn₀.₆₇Mg₀.₃₃O", "note": "Its cell has 27 Å², with an electrode strained by up to 4%. The film is reconstructed at the face that the polarisation points towards, which can move a barrier by several tenths of an eV. It has doubts on carriers that may spill into the film in r²SCAN+rVV10. ", "r²SCAN+rVV10": 0.042}]}, {"quantity": "the field along the polarisation, in MV/cm", "methods_and_checks": ["Each is a shorted, periodic stack at 0 K, relaxed in r²SCAN+rVV10 in VASP from one domain, with interfaces that the learned potential PET-MAD proposed. The other methods are single points on that structure. The electrodes are strained onto the film, by amounts and in cells that can differ between members. An alloy is one ordered arrangement. A stack with an electrode of pure Fe, Co or Ni has collinear spin, and any other has no spin, even if it's magnetic. A barrier is the distance from the Fermi level to the film's band edge, extrapolated to its outermost cations along the straight line of the electrostatic potential at its middle's atoms, whose slope is the field. In a polar (001) fluorite that line is fitted with a tail from each face, which falls to 31% a plane, so its field is the one that the middle would have without the faces' distortions. A cubic electrode on a perovskite starts from one registry in both polarities, and otherwise each polarity has its own lowest interfaces. A change in their bonding can outweigh the imperfect screening, and reverse the sign. The barriers' changes on switching also miss our mark. Eight are a mean of 0.7 eV (130%) from measured ones, which is worse than guessing no change. SrRuO₃'s screening length on BaTiO₃ is 2.1 and 3.4 times two measured ones. An electrode twice as thick moved two stacks' changes by 0.05 eV (14 and 10%). Faces of nearly the same energy can have very different barriers, and the search can miss a lower one. Between HfO₂, Hf₀.₅Zr₀.₅O₂ and ZrO₂ on one electrode, beyond the usual shift between those films, 30% of the barriers differed by over 0.25 eV (14% of their mean), and the worst by 2.5 eV, which can reverse the change on switching. So such a difference may come from the face that was found, and not from the film or electrode."], "members": [{"member": "AlN", "note": "Its cell has 8 Å², with an electrode strained by up to 0%. It has doubts on a distorted electrode.", "r²SCAN+rVV10": -3.02, "PBEsol": -2.83, "LDA": -2.84, "RPBE": -2.71, "TASK": -3.07}, {"member": "Al₀.₆₇Sc₀.₃₃N", "note": "Its cell has 28 Å², with an electrode strained by up to 5%. It has doubts on a band edge that may pin a lower method.", "r²SCAN+rVV10": -3.57, "PBEsol": -3.39, "LDA": -3.36, "RPBE": -3.4, "TASK": -3.75}, {"member": "Al₀.₇₅Y₀.₂₅N", "note": "Its cell has 37 Å², with an electrode strained by up to 7%. It has doubts on a distorted electrode.", "r²SCAN+rVV10": 1.68, "PBEsol": 1.52, "LDA": 1.5, "RPBE": 1.59, "TASK": 1.73}, {"member": "Al₀.₈₆B₀.₁₄N", "note": "Its cell has 56 Å², with an electrode strained by up to 3%. The film is reconstructed at the face that the polarisation points towards, which can move a barrier by several tenths of an eV. It has doubts on a distorted electrode. ", "r²SCAN+rVV10": 2.55, "PBEsol": 2.29, "LDA": 2.28, "RPBE": 2.39, "TASK": 2.71}, {"member": "Al₀.₈₆Sc₀.₁₄N", "note": "Its cell has 61 Å², with an electrode strained by up to 2%.", "r²SCAN+rVV10": 5.92, "PBEsol": 5.15, "LDA": 5.05, "RPBE": 5.35, "TASK": 6.55}, {"member": "GaN", "note": "Its cell has 9 Å², with an electrode strained by up to 2%. The film is reconstructed at the face that the polarisation points towards, which can move a barrier by several tenths of an eV. It has doubts on carriers that may spill into the film in r²SCAN+rVV10. ", "r²SCAN+rVV10": -2.57, "PBEsol": -2.97, "LDA": -3.07, "RPBE": -2.75}, {"member": "Ga₀.₆₇Sc₀.₃₃N", "note": "Its cell has 28 Å², with an electrode strained by up to 6%."}, {"member": "ZnO", "note": "Its cell has 9 Å², with an electrode strained by up to 4%. The film is reconstructed at the face that the polarisation points towards, which can move a barrier by several tenths of an eV. It has doubts on the k-mesh. ", "r²SCAN+rVV10": 5.69, "PBEsol": 3.96, "LDA": 4.06, "RPBE": 4.64}, {"member": "Zn₀.₆₇Mg₀.₃₃O", "note": "Its cell has 27 Å², with an electrode strained by up to 4%. The film is reconstructed at the face that the polarisation points towards, which can move a barrier by several tenths of an eV. It has doubts on carriers that may spill into the film in r²SCAN+rVV10. ", "r²SCAN+rVV10": -4.18, "PBEsol": -3.7, "LDA": -3.67, "RPBE": -3.81}]}]}